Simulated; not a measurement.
{"material": "P4₂/nmc HfO₂(001), distorted by relaxation, on Im-3m Mo(100)", "what": "A dielectric film's permittivity, and the inverse capacitance of its ideal interface, calculated in r²SCAN+rVV10", "check_against_measurements": "The interface capacitance from this method failed its check against measurements, so it is only an ideal, abrupt interface's and shouldn't be taken for a real device's. On six measured capacitors it did worse than guessing, being about 60 m²/F too low for two of amorphous Al₂O₃, for which sapphire stood in, and from 7 too low to 9 too high for the others. The permittivities were far better than guessing, but also missed the bars that were set beforehand: the static one through a few crystals with soft modes, and the electronic one narrowly.", "cell": {"method": "Both lattices are from r²SCAN+rVV10 in VASP, and the electrode is strained to fit the film. This is the pair's smallest fit, whose faces needn't be those that would grow. The learned potential PET-MAD, with D3's dispersion, relaxed 32 placings and chose the endings and how the two lie. r²SCAN+rVV10 in our DFT code then relaxed the stack to 0.01 eV/Å, within any symmetry that it nearly had, and with the electrode's last 3 Å held where that potential left it. The DFT runs have no spin. It wasn't searched for unstable modes, and nothing tests whether the two would react.", "film": {"bulk_lattice_lengths_A": [3.564, 3.564, 5.152], "atoms": 108, "thickness_between_outer_atoms_A": 23.2, "plane_at_the_interface_before_relaxing": "4 O"}, "electrode": {"bulk_lattice_lengths_A": [3.149, 3.149, 3.149], "atoms": 35, "thickness_between_outer_atoms_A": 9.2, "plane_at_the_interface_before_relaxing": "5 Mo", "strain_in_the_plane": "+1.2% and +1.2%"}, "shortest_distance_across": "2.03 Å, from the electrode's Mo to the film's O"}, "warnings": ["Some of these results are doubtful; see the notes after them."], "definitions": "The permittivity is along the film's normal. For a film of thickness t, 1/C per area is t/(ε ε₀) plus this one interface's inverse capacitance, and a capacitor's other interface adds its own. t counts from where the film would begin if all its atoms had the density of its middle, and each Å by which that plane is moved into the film adds 11.29/ε m²/F. A negative value only means that the film acts thinner than t. The added oxide thickness is the same quantity in Å of SiO₂. The electrode's imperfect screening is included. A small part of that, the Fermi level's rise within its bands, was worked out from its levels outside the program. Here t counts from 1.29 Å above the electrode's highest atom. Our DFT code's own output counts t from the input's dielectric_boundary, midway between the two sides, and lacks that small part, so it prints another value.", "with_relaxed_ions": {"method": "r²SCAN+rVV10, on 4×4 k-points with 0.15 eV of Gaussian smearing. A charged sheet over the film draws in 3×10¹² electrons per cm², and the values come from a straight line through the potential's change in the film. The ions relax in its field, at 0 K, with the film free along its normal and in shear but clamped in its plane. Constant forces cancel those that the first relaxation left.", "program": "Our DFT code (PAW, 500 eV)", "known_error": "The permittivity was a median of 4% from measurements at room temperature, on 39 crystals, but four of the five measured above 30 came out 18 to 110% too high. The inverse capacitance failed its check, and in trials on about 40 stacks a thicker film, a tighter relaxation or an electrode's finer k-mesh moved it by up to 0.8 m²/F, but for one that then fell into another structure.", "warnings": ["Some of these results are doubtful; see the notes after them."], "why_null": "The film is too thin or uneven for one permittivity, which varies by 6% in its middle.", "errors_from_the_lines_bend_and_any_leak_alone": {"permittivity": 1.0, "inverse_capacitance_m2_per_F": 0.4}, "static_permittivity": null, "inverse_interface_capacitance_m2_per_F": 0.2, "added_oxide_thickness_A": 0.1, "notes_on_the_results": {"warnings": ["The gate stack's results may be inaccurate because the permittivity varies by 5.6% near the middle of the film. Use a thicker film of one material."]}}, "with_frozen_ions": {"method": "r²SCAN+rVV10, on 4×4 k-points with 0.15 eV of Gaussian smearing. A charged sheet over the film draws in 3×10¹² electrons per cm², and the values come from a straight line through the potential's change in the film. The ions are frozen.", "program": "Our DFT code (PAW, 500 eV)", "known_error": "The permittivity was 5% too high on average, against 36 measured crystals. This inverse capacitance wasn't compared with measurements. A k-mesh twice as fine moved it by up to 0.3 m²/F on ten electrodes. VASP repeated it within 0.5 on five of the six stacks that had a value in both codes.", "errors_from_the_lines_bend_and_any_leak_alone": {"permittivity": 0.03, "inverse_capacitance_m2_per_F": 0.2}, "electronic_permittivity": 4.53, "inverse_interface_capacitance_m2_per_F": -1.1, "added_oxide_thickness_A": -0.4}, "bulk_crystal": {"method": "The dielectric response of the film's bulk crystal in r²SCAN+rVV10, along the film's normal, at 0 K and in a fixed cell", "program": "our DFT code", "known_error": "Against measurements, the electronic value was 5% too high on average (41 crystals). The static one was a median of 5% off (43), but up to 60% too high where a mode is soft, and over three times too high in rutile.", "warnings": ["Some of these results are doubtful; see the notes after them."], "pressure_at_this_lattice_GPa": 1.3, "static_permittivity": 16.9, "electronic_permittivity": 4.48, "notes_on_the_results": {"warnings": ["The static dielectric tensor may be off by 0.2% because a polar mode is soft. Rerun with .accuracy('high') and without any SCF tolerance, then compare the two tensors."]}}, "structure": {"about": "As relaxed above. The first 108 atoms are the film's.", "cell_in_the_plane_A": [[7.128, 0.0], [0.0, 7.128]], "symbols": "O Hf O O Hf O O Hf O O Hf O O Hf O O Hf O O Hf O O Hf O O Hf O O Hf O O Hf O O Hf O O Hf O O Hf O O Hf O O Hf O O Hf O O Hf O O Hf O O Hf O O Hf O O Hf O O Hf O O Hf O O Hf O O Hf O O Hf O O Hf O O Hf O O Hf O O Hf O O Hf O O Hf O O Hf O O Hf O O Hf O Mo Mo Mo Mo Mo Mo Mo Mo Mo Mo Mo Mo Mo Mo Mo Mo Mo Mo Mo Mo Mo Mo Mo Mo Mo Mo Mo Mo Mo Mo Mo Mo Mo Mo Mo", "positions_A": "1.65 -0.08 39.81; 1.61 1.67 38.90; 6.97 2.18 37.89; 1.57 0.51 37.08; 6.97 0.60 36.08; 6.69 2.41 35.13; 1.26 0.61 34.42; 1.14 2.37 33.46; -0.71 2.44 32.46; 1.30 1.06 31.73; -0.64 0.54 31.14; -0.48 2.16 29.82; 1.77 0.63 29.12; 1.14 2.32 28.21; -0.69 2.41 27.21; 1.31 0.95 26.53; -0.65 0.60 25.92; -0.24 2.19 24.61; 1.77 0.44 23.87; 1.63 2.40 23.30; 7.18 1.92 22.05; 1.88 7.03 21.19; 7.00 0.09 20.68; 0.54 1.66 19.60; 2.32 6.99 18.51; 1.78 1.79 17.95; -0.01 1.44 17.06; 1.66 3.42 39.92; 1.75 5.18 39.01; 7.06 5.34 38.23; 1.79 3.87 37.30; 7.08 4.00 36.43; 7.06 5.78 35.49; 1.52 3.97 34.74; 1.24 5.77 33.78; -0.48 6.28 32.82; 1.09 4.19 32.15; -0.55 4.02 30.84; -0.01 5.97 30.24; 1.31 3.94 29.54; 1.24 5.80 28.52; -0.49 6.42 27.64; 1.06 4.23 26.91; -0.54 4.01 25.58; -0.56 5.97 24.98; 1.34 4.21 24.27; 1.86 5.77 22.91; 7.01 5.96 22.39; 1.60 3.96 21.61; 0.04 3.47 20.34; -0.12 5.44 19.77; 1.85 3.71 18.88; 2.52 5.20 17.57; 0.57 5.54 17.07; 5.42 0.58 39.83; 5.21 2.41 38.93; 3.48 1.78 38.18; 5.35 0.11 37.21; 3.52 0.44 36.40; 3.48 2.23 35.47; 5.07 0.43 34.71; 4.80 2.25 33.77; 3.08 2.73 32.82; 4.66 0.62 32.14; 3.02 0.45 30.84; 3.54 2.41 30.23; 4.87 0.38 29.53; 4.80 2.24 28.52; 3.07 2.85 27.63; 4.62 0.67 26.91; 3.03 0.44 25.57; 3.06 2.41 24.94; 4.89 0.64 24.26; 5.33 2.21 22.93; 3.37 2.30 22.25; 5.14 0.38 21.58; 3.62 7.03 20.17; 3.63 1.91 19.39; 5.49 0.17 18.88; 5.21 1.84 17.66; 3.39 1.41 16.71; 5.00 4.15 39.84; 5.26 5.95 38.91; 3.43 5.76 37.91; 5.13 3.83 37.16; 3.43 4.16 36.12; 3.11 5.97 35.14; 4.85 4.20 34.46; 4.70 5.95 33.45; 2.84 6.00 32.46; 4.86 4.61 31.74; 2.92 4.11 31.14; 3.09 5.72 29.82; 5.33 4.20 29.12; 4.70 5.89 28.21; 2.87 5.97 27.18; 4.86 4.50 26.53; 2.91 4.16 25.92; 3.35 5.74 24.56; 5.33 4.00 23.85; 5.21 5.96 23.27; 3.69 5.42 21.91; 5.35 3.42 21.16; 3.41 3.62 20.58; 3.97 5.17 19.27; 5.98 3.46 18.53; 5.93 5.40 17.99; 4.37 5.84 16.72; 5.28 4.34 6.00; 4.56 2.20 7.32; 5.27 4.34 8.97; 4.57 2.20 10.48; 5.28 4.34 12.09; 4.65 2.18 13.58; 4.85 4.46 15.17; 6.71 1.49 6.00; 5.99 6.48 7.32; 6.70 1.49 8.97; 5.98 6.47 10.49; 6.71 1.48 12.03; 6.01 6.50 13.63; 6.78 1.50 15.06; 2.43 2.92 6.00; 1.71 0.78 7.32; 2.42 2.92 8.97; 1.72 0.78 10.49; 2.41 2.90 12.09; 1.70 0.75 13.64; 2.85 2.81 15.24; 3.85 0.07 6.00; 3.14 5.05 7.32; 3.85 0.06 8.97; 3.13 5.05 10.49; 3.85 0.06 12.05; 3.05 5.08 13.58; 3.88 0.07 15.15; 1.00 5.77 6.00; 0.29 3.63 7.32; 1.00 5.77 8.97; 0.29 3.63 10.50; 0.99 5.78 12.02; 0.29 3.63 13.65; 0.92 5.70 15.05"}, "notes_on_the_results": {"warnings": ["In the film's middle, bonds have changed by 0.28 Å rms and the spacing by +2.1%. So it is no longer quite the named crystal."]}, "run_times": ["structure search with the learned potential PET-MAD and D3 (143 atoms): 356 s on 16 vCPUs (AMD EPYC).", "r²SCAN+rVV10 relaxation of the stack in our DFT code (143 atoms): 1,486 s on 32 vCPUs (AMD EPYC).", "r²SCAN+rVV10 gating of the stack with frozen ions in our DFT code (143 atoms): 782 s on 32 vCPUs (AMD EPYC).", "r²SCAN+rVV10 gating of the stack with relaxed ions in our DFT code (143 atoms): 3,082 s on 60 vCPUs (Intel Xeon).", "r²SCAN+rVV10 dielectric response of the bulk crystal in our DFT code (6 atoms): 34 s on 16 vCPUs (AMD EPYC)."]}